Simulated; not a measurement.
{"formula": "TlMgNpCl6", "space_group": "P-31c", "property": "effective masses", "method": {"name": "r²SCAN+rVV10 without spin–orbit coupling or phonons, as the bare bands' conductivity masses, averaged over each edge's carriers at 300 K", "program": "The DFT code and BoltzTraP2 26.3.1"}, "notes": ["A carrier's mass is the harmonic mean over directions.", "The distance to the next band is the least at one k-point, among the states within 0.1 eV of the edge.", "The masses are averaged over magnetic domains.", "The moments are held in their order, which a real crystal may have lost at 300 K. Another order, even of nearly the same energy, can halve or double a heavy mass.", "Values are capped at 50 mₑ. A heavier mass is only rough, and the interpolation's noise can make it far too light.", "In reality an actinide's 5f bands are much changed by spin–orbit coupling and by correlation, which are left out, so the figures for any edge that is made of them are only a rough guide.", "The remaining notes are on the crystal's structure and ground state.", "A partly filled 5f shell has several states in r²SCAN, and a calculation can end in one that is up to 0.1 eV per atom above the lowest, with another gap and another ranking of the magnetic orders.", "The ground state's moments on neptunium are the spins alone, without the orbital moments that spin–orbit coupling brings. The real moments on neptunium, and their order, may be quite different, or they may vanish.", "r²SCAN puts the filled 5f levels of neptunium too high and the empty ones too low, so the real gap may be much wider than r²SCAN's, as it was by 1.5 to 2 eV in our tests of three dioxides.", "With spin–orbit coupling a gap in r²SCAN+rVV10 is usually too narrow, so it needn't be nearer the real one than the gap without.", "r²SCAN+rVV10 can choose the wrong magnetic order, or give one to a crystal that really has none."], "caution": "Some of these results are doubtful; see the notes after them.", "values": {"electron_mass_mₑ": "over 50", "electron_masses_by_direction_mₑ": {"in the ab plane": "over 50", "along c": "over 50"}, "electron_density_of_states_mass_mₑ": 30, "effective_density_of_conduction_states_at_300_K_per_cm3": 4.2e+21, "distance_to_the_next_conduction_band_of_its_spin_eV": 0.0, "hole_mass_mₑ": "over 50", "hole_masses_by_direction_mₑ": {"in the ab plane": "over 50", "along c": "over 50"}, "hole_density_of_states_mass_mₑ": 24, "effective_density_of_valence_states_at_300_K_per_cm3": 3e+21, "distance_to_the_next_valence_band_of_its_spin_eV": 0.0}, "structure": {"cell": {"a": 6.934, "c": 13.011}, "sites": [["Tl", "2b", 0, 0, 0], ["Mg", "2c", "1/3", "2/3", 0.25], ["Np", "2d", "2/3", "1/3", 0.25], ["Cl", "12i", 0.0263, 0.3867, 0.1379]], "relaxed_in": "r²SCAN+rVV10", "starting_structure": "a calculated one from the Alexandria database"}, "ground_state": {"method": "r²SCAN+rVV10", "program": "dft", "energy_above_hull_meV_per_atom": 87, "magnetic_order": "antiferromagnetic"}, "notes_on_the_results": {"notes": ["Electrons: 820 mₑ in the ab plane and 1800 along c, with a harmonic mean of 1000. Their density-of-states mass, with all bands and valleys, is 30.2 mₑ. At the edge's own wavevector, the next band of its spin lies 0.01 eV higher. Among the states within 0.1 eV of the edge, that vertical distance falls to zero.", "Holes: 200 mₑ in the ab plane and 390 along c, with a harmonic mean of 240. Their density-of-states mass, with all bands and valleys, is 24.1 mₑ. At the edge's own wavevector, the next band of its spin lies 0.01 eV lower. Among the states within 0.1 eV of the edge, that vertical distance falls to zero.", "HSE06 puts a band edge in another valley, so the masses may differ from these.", "The gap of these bands, 1.98 eV, is well under HSE06's, 3.84, so their edges may be other states than the real ones, or have other shapes.", "The magnetic cell is twice as large as the crystal's primitive cell. That folds the bands, so the next band can be the same one, brought from another wavevector.", "The interpolation failed our checks on a uniform k-mesh of 54 points, so these masses are from one of 144, with any finer points near the band edges.", "The remaining notes are on the crystal's structure and ground state.", "In its magnetic order, a distortion shifts atoms by up to 0.01 Å, which is averaged out in the structure that is given.", "The ground state's band edges weren't searched for again with spin–orbit coupling, so its gap with that may be too wide."], "on_the_method": {"known_error": "We have no test on magnets or on bands as narrow as its electrons' and holes', whose masses depend strongly on the functional, and whose real carriers often hop as small polarons."}}, "run_times": {"this_property": ["r²SCAN+rVV10 single point with band energies, 10 runs (36 atoms, 54 k-points, spin-polarised): from 8.0 min (bands at 83 k-points) to 38 min (bands at 320 k-points) on 16 vCPUs, summing to 3.5 h.", "BoltzTraP2, band interpolation and Boltzmann transport, 2 runs (36 atoms, 28 bands): 6 s (91 irreducible k-points) and 7 s (20 irreducible k-points) on 4 vCPUs.", "Together these used 57 vCPU-hours."]}}